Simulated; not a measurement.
{"formula": "NaZnZr2F11", "space_group": "C2/m", "property": "refractive index and optical absorption", "method": {"name": "r²SCAN by independent particles, moved to HSE06's gap, without excitons, local fields, phonons or spin–orbit coupling", "program": "dft", "known_error": "In our tests on 54 crystals with direct gaps over 1.2 eV, it missed the refractive index measured below the gap by 3% on average, while Abbe numbers were about a quarter too high, and absorption near the edge was often only half the measured."}, "notes": ["The onsets rest on HSE06's gap, which is too narrow in such halides, and leave out excitons, which lower a real edge and so take back part of that error. In our tests on five, that gap lay from 1.5 eV under the measured edge of absorption to 0.3 above it.", "Coordinates of k are in the reciprocal axes of the conventional cell.", "The remaining notes are on the crystal's structure and ground state.", "The gap of a halide in r²SCAN is typically 25 to 35% too narrow, by our tests."], "values": {"refractive_index_at_long_wavelengths": 1.47, "electronic_permittivity": 2.16, "refractive_index_at_589_nm": 1.48, "refractive_index_at_589_nm_by_polarisation": {"along c": 1.46, "along b": 1.48, "perpendicular to the bc plane": 1.49}, "birefringence_at_long_wavelengths": 0.026, "birefringence_at_589_nm": 0.028, "abbe_number": 81, "onset_of_direct_absorption_at_1_per_μm_eV": 8.51, "onset_above_band_gap_eV": 0.29, "onset_of_direct_absorption_at_10_per_μm_eV": 9.36, "direct_absorption_at_589_nm_per_μm": 0, "efficiency_of_an_ideal_solar_cell_0.5_μm_thick_by_direct_absorption_percent": 0.0}, "structure": {"cell": {"a": 9.111, "b": 6.712, "c": 7.77, "beta": 116.36}, "sites": [["Na", "2a", 0, 0, 0], ["Zn", "2c", 0, 0, 0.5], ["Zr", "4i", 0.4935, 0, 0.764], ["F", "2d", 0, 0.5, 0.5], ["F", "4g", 0, 0.3277, 0], ["F", "4i", 0.2456, 0, 0.6506], ["F", "4i", 0.2673, 0, 0.1068], ["F", "8j", 0.0171, 0.2043, 0.3133]], "relaxed_in": "r²SCAN", "starting_structure": "a measured one from the Crystallography Open Database"}, "ground_state": {"method": "r²SCAN", "program": "dft", "energy_above_hull_meV_per_atom": 4, "magnetic_order": "none"}, "notes_on_the_results": {"notes": ["Every transition is moved up by 1.83 eV, which makes the least direct gap 8.28 eV, as in HSE06. The band gap in HSE06 is 8.22 eV, and without phonons nothing is absorbed between the two.", "The transition across r²SCAN's least direct gap, at the zone-boundary point k = (1, 0, 0), is forbidden or nearly so: its Kane energy 2|p|²/m is under 0.01 eV. The first transition at that point whose mean Kane energy is 1 eV or more lies 1.47 eV higher.", "Some polarisation reaches 1 per μm at 8.38 eV, and at 8.89 eV all of them do, a spread of 0.51 eV. The first polarisation lies at 49° from a and the last nearly perpendicular to the ab plane, 50° apart. In between, the strongest absorption falls back to 1.4 per μm, at 8.70 eV.", "Up to 15 eV, the mean ε₂, smoothed, has peaks of 3.1 at 9.9 eV, 2.4 at 10.8 eV, 2.3 at 12.6 eV and 1.9 at 13.5 eV."]}, "run_times": {"this_property": ["HSE06 single point with band energies (15 atoms, 36 k-points, bands at 6 k-points): 16 s on 16 vCPUs (AMD EPYC).", "r²SCAN single point with independent-particle optics, 2 runs (15 atoms, 84 k-points): 16 s (1 k-point for the optics, 42 empty bands) and 3.9 min (59 empty bands) on 4 vCPUs (AMD EPYC).", "Together these used 21 vCPU-minutes."]}}